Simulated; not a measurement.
{"formula": "Cu3NbSe2S2", "space_group": "Cmm2", "property": "point defect", "of": {"defect": "Se vacancy"}, "method": {"name": "r²SCAN supercell at one k-point, searched from several starting structures in PBEsol, corrected for its size, and set against HSE06's band edges", "program": "VASP 6.6.1, with our DFT code for the band edges and the permittivity, and pydefect 0.10.1 for the correction", "known_error": "Seven anion vacancies' levels were 0.6 eV from measured ones on average; formation energies were 0.5 eV off for Schottky and Frenkel pairs, nearly all in halides, and a like calculation of neutral oxygen vacancies was 0.8 eV off."}, "notes": ["Charges from +2 to −2 were calculated, in a supercell of 48 atoms whose images lie 9.8 Å apart. There, at one mean-value k-point, away from Γ, VASP relaxed twelve defect structures with PBEsol, and then, with r²SCAN, the best at each charge that the defect held. A relaxation stops, often at its first step in the second functional, once it is predicted to gain under 4 meV more in the first or 8 meV in the second, and that gain is counted. One that runs out of steps may have up to 50 meV left. The size correction (after Kumagai and Oba) uses a static permittivity of 6.8 to 6.9 by axis.", "Only the nearest neighbours are listed, so longer bonds may be left out.", "The remaining notes are on the crystal's structure and ground state.", "r²SCAN puts Cu's and Ag's filled d levels too high, so such a compound's gap is typically 0.6 to 1.1 eV too narrow, and can close."], "values": {"host_band_gap_eV": 2.32, "stable_charges": [1, 0, -1], "transition_levels": [{"charges": "+1/0", "above_valence_band_eV": 1.06, "below_conduction_band_eV": 1.25}, {"charges": "0/-1", "above_valence_band_eV": 2.05, "below_conduction_band_eV": 0.27}], "formation_energy_with_fermi_level_at_valence_band_top_eV": {"+2": 2.48, "+1": 2.18, "0": 3.24, "-1": 5.29, "-2": 8.04}, "formation_energy_with_fermi_level_in_mid_gap_eV": 3.24, "growth_for_these_energies": {"favours_the_defect": "most", "chemical_potentials_from_elements_at_0_K_eV": {"Se": -0.65}, "in_equilibrium_with": ["elemental Cu", "solid Cu₂Nb₃S₆ from our own calculations"]}, "opposite_growth": {"chemical_potentials_from_elements_at_0_K_eV": {"Se": 0.0}, "in_equilibrium_with": ["elemental Se"], "adds_to_formation_energy_eV": 0.65}, "unpaired_electrons": {"+1": 1, "0": 0, "-1": 1}, "capture_of_a_carrier": {"charge_before": 1, "captures": "electron", "zero_phonon_line_eV": 1.25, "relaxation_energy_eV": 0.31, "mean_phonon_energy_meV": 14, "huang_rhys_factor": 22.2, "classical_barrier_to_nonradiative_capture_eV": 0.72, "emission_peak_if_radiative_eV": 0.94, "emission_width_at_300_K_eV": 0.3}}, "structure": {"cell": {"a": 7.763, "b": 8.004, "c": 5.568}, "sites": [["Cu", "2a", 0, 0, 0], ["Cu", "4c", 0.25, 0.25, 0.4815], ["Nb", "2a", 0, 0, 0.4952], ["Se", "4d", 0.2585, 0, 0.7445], ["S", "4e", 0, 0.2344, 0.2519]], "relaxed_in": "r²SCAN", "starting_structure": "a calculated one from the Materials Project"}, "ground_state": {"method": "r²SCAN", "program": "our DFT code", "energy_above_hull_meV_per_atom": 0, "magnetic_order": "none"}, "notes_on_the_results": {"notes": ["Aligned by the mean electrostatic potential, HSE06's valence-band top lies 0.52 eV below r²SCAN's, and its conduction-band bottom 0.17 eV above r²SCAN's, whose gap is 1.63 eV with the supercell's settings. Unless it is said below, a deep level stays put while those edges move, so its depth changes by that edge's shift.", "At a charge of +1, with one unpaired electron and 84% of the atoms' spin on one Nb, its nearest Nb (at first 2.44 Å away) moves by under 0.05 Å on average, and its 3 nearest Cu (at first 2.47 Å away) move about 0.45 Å outwards. At a charge of 0, its nearest Nb (at first 2.44 Å away) moves about 0.15 Å outwards, and its 3 nearest Cu (at first 2.47 Å away) move by up to 0.2 Å outwards and 0.1 Å inwards. At a charge of −1, with one unpaired electron and 64% of the atoms' spin on one Nb, one Cu atom nearby moves 1.4 Å, and then has 1 S at 2.24 Å, 1 Cu at 2.47 Å, 1 Se at 2.62 Å and 1 Nb at 2.63 Å.", "At a charge of +1 the defect can capture an electron from the conduction-band bottom, which frees 1.25 eV. The atoms then move, by 5.8 amu^½ Å in mass-weighted distance, and give 0.31 eV to phonons, so the emission peaks at 0.94 eV. By the forces that set off that motion, the phonons' mean energy is 14 meV, and so the Huang–Rhys factor is 22. That makes the band 0.15 eV wide at half its height in the cold, and 0.30 eV at 300 K. The two states' parabolas cross 0.72 eV up, which is the classical barrier to capture without light. Any error in HSE06's gap passes into these energies. Stiff modes rule the phonons' mean energy, so the Huang–Rhys factor is a lower bound. In our tests in GaN, this method's emission peaks were 0.15 to 0.9 eV too low."]}, "run_times": {"this_property": ["Our DFT code, r²SCAN single point (8 atoms, 48 k-points): 9 s on 4 vCPUs (AMD EPYC).", "Our DFT code, HSE06 single point with band energies (8 atoms, 54 k-points, bands at 7 k-points): 76 s on 16 vCPUs (AMD EPYC).", "Our DFT code, r²SCAN single point with band energies (8 atoms, 108 k-points, bands at 4 k-points): 10 s on 4 vCPUs (AMD EPYC).", "Our DFT code, r²SCAN DFPT Γ-point phonons, permittivity and Born charges with their ground state (8 atoms, 96 k-points, further k-points of its own for the field's response): 42 s on 16 vCPUs (AMD EPYC).", "pydefect, finite-size charge corrections, 14 runs: 2 to 3 s each on 4 vCPUs (AMD EPYC), summing to 31 s.", "Its runs, timed or not, include those on the perfect crystal, and any on an element, but not those behind its hull of competing phases."]}}